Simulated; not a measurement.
{"formula": "Li2Pd3Ge", "space_group": "P-3m1", "property": "electric field gradients and quadrupole couplings", "method": {"name": "r²SCAN", "program": "our DFT code", "known_error": "In our tests on 74 crystals, 83 quadrupole couplings of various elements lay typically 10% from the measured ones, and within 25% four times in five, though small ones can be far off."}, "notes": ["The gradients are for atoms at rest. Vzz is the tensor's principal value of largest size. A coupling is the size of eQVzz/h, for the isotope's tabulated quadrupole moment Q (Stone, IAEA, INDC(NDS)-0833, 2021). A site's number counts its element's sites in the structure's order."], "caution": "Some of these results are doubtful; see the notes after them.", "structure": {"cell": {"a": 4.257, "c": 5.119}, "sites": [["Li", "2d", "1/3", "2/3", 0.1577], ["Pd", "1a", 0, 0, 0], ["Pd", "2d", "1/3", "2/3", 0.6587], ["Ge", "1b", 0, 0, 0.5]], "relaxed_in": "r²SCAN", "starting_structure": "a guess, made by putting other elements into another crystal's structure, and relaxing or resizing it with learned potentials"}, "values": {"sites": {"Li": {"Vzz_1e21_V_per_m2": 0.02}, "Pd1": {"Vzz_1e21_V_per_m2": -1.35, "asymmetry": 0.0, "isotope": "105Pd", "quadrupole_coupling_size_MHz": 21.6, "highest_NQR_line_MHz": 6.47}, "Pd2": {"Vzz_1e21_V_per_m2": 1.37, "asymmetry": 0.0, "isotope": "105Pd", "quadrupole_coupling_size_MHz": 21.8, "highest_NQR_line_MHz": 6.54}, "Ge": {"Vzz_1e21_V_per_m2": -3.59, "asymmetry": 0.0, "isotope": "73Ge", "quadrupole_coupling_size_MHz": 17.0, "highest_NQR_line_MHz": 2.83}}}, "ground_state": {"method": "r²SCAN", "program": "our DFT code", "energy_above_hull_meV_per_atom": 0, "magnetic_order": "none"}, "notes_on_the_results": {"notes": ["The gradient at Pd1 and Pd2 is what is left of large parts that cancel. In our repeats of gradients over 0.3 × 10²¹ V/m² that passed our other checks, our DFT code's and VASP's sizes differed by over a quarter at 3 of 36 sites of Pd and 12 of 55 of Pt.", "At Pd1, Pd2 and Ge, a coarser mesh of k-points may change the gradient by up to a quarter, or by 0.04 × 10²¹ V/m² where it is small.", "At Li the asymmetry comes out as 0.00, with Vzz along c (towards a neighbouring Pd), and 7Li's coupling and highest NQR line as 0.017 and 0.008 MHz. Only Vzz is given as a value, and it shows only that the gradient is near zero, since in a metal so small a one may be mostly the k-mesh's noise.", "The remaining notes are on the crystal's structure and ground state.", "Learned potentials relaxed some other structures of this formula and put them higher, and DFT didn't calculate them, so one may still be lower."]}, "run_times": {"this_property": ["Our DFT code, r²SCAN single point with electric field gradients (6 atoms, 5,808 k-points): 7 s on 16 vCPUs (AMD EPYC).", "Our DFT code, r²SCAN single point with electric field gradients (6 atoms, 2,250 k-points): 11 s on 4 vCPUs (AMD EPYC).", "Together these used 2.6 vCPU-minutes."]}}